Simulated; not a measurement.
{"series": "addition to dangling bonds, as the site changes (reaction: C₂H₄(g) → C₂H₄*; crystal: Si; face: (001)-2×1 with rebonded SB steps; cover of the other sites: none)", "what_changes": "the site", "about": "These values are gathered from the members' own records, and the series may have further members that aren't given here. A pair of members is compared in the methods that have both. The methods disagree on it if two put it in opposite orders, each by more than any stated margin, and it's otherwise too close to tell if one is within that margin. Signs are counted likewise. A percentage is null where the mean size is within the margin. Agreement between methods doesn't show that they're right.", "quantities": [{"quantity": "the adsorption energy, in eV", "methods_and_checks": ["Plane-wave PAW DFT on slabs in the DFT code, with no zero-point terms. A learned potential proposed the structures, r²SCAN+rVV10 converged them, and any other method is a single point on those. This sort of step missed our check against measurements. Against the measured activation energy of acetylene's sticking on Si(001), with zero-point terms added and the lowest of our mechanisms, r²SCAN+rVV10 was 0.50 eV too low (311% of its size). On the same structures the error was 0.48 eV (302%) in HSE06-D3(BJ), 0.41 eV (255%) in rev-vdW-DF2, 0.01 eV (6%) in RPBE. An apparent activation energy of sticking is only a rough measure of the saddle's energy from the gas. RPBE has no dispersion term, so can put a state that dispersion binds, as it does a large adsorbed molecule, far too high. The methods' agreement is therefore also counted without it."], "members": [{"member": "at the two atoms of the upper terrace's last dimer (bare Si and bare Si)", "note": "Its own record lists a doubt.", "r²SCAN+rVV10": -0.63, "HSE06-D3(BJ)": -0.7, "rev-vdW-DF2": -0.56, "RPBE": -0.13}, {"member": "at two neighbouring rebonded atoms at a step's foot (bare Si and bare Si)", "note": "Its own record lists a doubt.", "r²SCAN+rVV10": -0.85, "HSE06-D3(BJ)": -0.88, "rev-vdW-DF2": -0.71, "RPBE": -0.22}], "agreement": {"margin": 0.03, "all methods but RPBE": {"on_each_member's_sign": {"agree": 2, "disagree": 0}, "on_each_pair's_order": {"agree": 1, "disagree": 0}}, "all methods": {"on_each_member's_sign": {"agree": 2, "disagree": 0}, "on_each_pair's_order": {"agree": 1, "disagree": 0}}, "HSE06-D3(BJ) against r²SCAN+rVV10": {"on_each_member's_sign": {"agree": 2, "disagree": 0}, "on_each_pair's_order": {"agree": 1, "disagree": 0}, "mean_difference": -0.05, "mean_absolute_difference_as_percent_of_the_mean_size": 6.8, "mean_absolute_difference_in_changes_between_members_as_percent_of_their_mean_size": 18.2}, "rev-vdW-DF2 against r²SCAN+rVV10": {"on_each_member's_sign": {"agree": 2, "disagree": 0}, "on_each_pair's_order": {"agree": 1, "disagree": 0}, "mean_difference": 0.105, "mean_absolute_difference_as_percent_of_the_mean_size": 14.2, "mean_absolute_difference_in_changes_between_members_as_percent_of_their_mean_size": 31.8}, "RPBE against r²SCAN+rVV10": {"on_each_member's_sign": {"agree": 2, "disagree": 0}, "on_each_pair's_order": {"agree": 1, "disagree": 0}, "mean_difference": 0.565, "mean_absolute_difference_as_percent_of_the_mean_size": 76.4, "mean_absolute_difference_in_changes_between_members_as_percent_of_their_mean_size": 59.1}}}, {"quantity": "the reaction energy, in eV", "methods_and_checks": ["Plane-wave PAW DFT on slabs in the DFT code, with no zero-point terms. A learned potential proposed the structures, r²SCAN+rVV10 converged them, and any other method is a single point on those. This sort of step missed our check against measurements. Against the measured activation energy of acetylene's sticking on Si(001), with zero-point terms added and the lowest of our mechanisms, r²SCAN+rVV10 was 0.50 eV too low (311% of its size). On the same structures the error was 0.48 eV (302%) in HSE06-D3(BJ), 0.41 eV (255%) in rev-vdW-DF2, 0.01 eV (6%) in RPBE. An apparent activation energy of sticking is only a rough measure of the saddle's energy from the gas. RPBE has no dispersion term, so can put a state that dispersion binds, as it does a large adsorbed molecule, far too high. The methods' agreement is therefore also counted without it."], "members": [{"member": "at the two atoms of the upper terrace's last dimer (bare Si and bare Si)", "note": "Its own record lists a doubt.", "r²SCAN+rVV10": -2.29, "HSE06-D3(BJ)": -2.36, "rev-vdW-DF2": -2.04, "RPBE": -1.64}, {"member": "at two neighbouring rebonded atoms at a step's foot (bare Si and bare Si)", "note": "Its own record lists a doubt.", "r²SCAN+rVV10": -2.62, "HSE06-D3(BJ)": -2.6, "rev-vdW-DF2": -2.27, "RPBE": -1.79}], "agreement": {"margin": 0.03, "all methods but RPBE": {"on_each_member's_sign": {"agree": 2, "disagree": 0}, "on_each_pair's_order": {"agree": 1, "disagree": 0}}, "all methods": {"on_each_member's_sign": {"agree": 2, "disagree": 0}, "on_each_pair's_order": {"agree": 1, "disagree": 0}}, "HSE06-D3(BJ) against r²SCAN+rVV10": {"on_each_member's_sign": {"agree": 2, "disagree": 0}, "on_each_pair's_order": {"agree": 1, "disagree": 0}, "mean_difference": -0.025, "mean_absolute_difference_as_percent_of_the_mean_size": 1.8, "mean_absolute_difference_in_changes_between_members_as_percent_of_their_mean_size": 27.3}, "rev-vdW-DF2 against r²SCAN+rVV10": {"on_each_member's_sign": {"agree": 2, "disagree": 0}, "on_each_pair's_order": {"agree": 1, "disagree": 0}, "mean_difference": 0.3, "mean_absolute_difference_as_percent_of_the_mean_size": 12.2, "mean_absolute_difference_in_changes_between_members_as_percent_of_their_mean_size": 30.3}, "RPBE against r²SCAN+rVV10": {"on_each_member's_sign": {"agree": 2, "disagree": 0}, "on_each_pair's_order": {"agree": 1, "disagree": 0}, "mean_difference": 0.74, "mean_absolute_difference_as_percent_of_the_mean_size": 30.1, "mean_absolute_difference_in_changes_between_members_as_percent_of_their_mean_size": 54.5}}}]}